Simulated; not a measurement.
{"material": "HfO2 with Gd on 6.25% of the cation sites and compensating vacancies on 1.56% of the O sites, as a (001) film at +3% biaxial strain", "series": ["Fluorite oxides with 2 Gd on cation sites and 1 anion vacancy, in a cell of 32 formula units, as a (001) film at +3% strain: the host changes", "HfO2 with 2 X on cation sites and 1 anion vacancy, in a cell of 32 formula units, as a (001) film at +3% strain: the element X changes", "HfO2 with 2 Gd on cation sites and 1 anion vacancy, in a cell of 32 formula units, as a (001) film: the strain changes"], "method": "Plane-wave PAW DFT in our DFT code, with static nuclei, in a neutral periodic cell of 32 formula units, Hf30Gd2O63. Structures were searched with the learned potential PET-MAD, which also proposed the steps, and relaxed on r²SCAN+rVV10's forces at the k-point (¼, ¼, ¼). Values in r²SCAN, PBEsol and LDA are each relaxed again in that functional, on its own lattice, and HSE06's are single points on the r²SCAN+rVV10 structures. Energies, gaps and charges are taken on four k-points that include Γ, after a search for lower electronic states, which also tries spin in the main method, and in the others if the gap is narrow. A gap is between the last filled and the first empty level there, a defect's included. The smooth cutoff is centred at 570 eV, or 510 eV in HSE06. The film is a bulk cell with no surfaces, whose plane is held at this strain from the same composition's stress-free polar phase (positive is tensile). It can stretch and shear out of that plane. The polar phase's long axis is a, its polar and spacer layers alternate along b, and its polar axis is c. Space groups are those of the pure oxides. Each phase was tested for a plateau by relaxing its atoms further, towards 0.001 eV/Å, and then its cell if they moved, and any fall of over 0.5 meV per formula unit was kept. The cations are in one fixed quasi-random arrangement. The 4f shell of Gd is held in the core. Coordinations are Hoppe's effective ones, with their weighted bond lengths. PET-MAD tried each compensating vacancy or guest anion on each site in turn, separately in each stress-free phase. The search for the tetragonal phase leans against forms in which Hf and Zr lose their eighth bond, and of two searches for a sevenfold phase, one that keeps it whole is preferred to one that half collapses. Each rival phase is clamped to the same plane, in the lowest of the orientations that fit it best. The polar phase has the film's named orientation, and is listed again in its own lowest one, which is the fair match for its rivals. Lattices are in the first one's axes. The orientations that are tried follow the pure phase's shape and symmetry, so with dopants or vacancies an untried one can lie lower. The other methods keep the main one's orientations, which needn't be their lowest, as the functionals differ in how far they favour a denser one. A phase that wasn't found may last in an orientation that fits less well. Two cells' levels are lined up by the mean electrostatic potential at their O atoms. There is no vibrational, surface or interface energy.", "known_errors": ["The checks against measurements give mean differences, for r²SCAN+rVV10 unless another method is named. Our marks were set beforehand. A value's is in brackets, and changes between compositions or stresses have to be within 50% of their size, with 80% going the right way.", "The polar phase's lattice constants, against measured ones of HfO2 with Ce, Y or Zr and of ZrO2: 0.6% off on 16 values (mark 1%). This met our marks.", "The HSE06 gap, against a film of Hf0.5Zr0.5O2: 6% too high on 1 value (mark 10%). This met our marks.", "The tetragonal phase's energy over the monoclinic's at 0 K, against the heats of that change in hot HfO2 and ZrO2: 28% too high on 2 values (mark 30%); the change is 98% off. This missed our marks.", "Whether the dopants with which one lab found a high remanent polarisation (Y, La, Sr, Ba, Nd, Sm and Er) favour polar over monoclinic HfO2, at 6.25%, more than those with a low one (Al, Ga, In, Mg, Co and Ni): 42 of 42 pairs go the right way. This met our marks. The order within either group wasn't tested.", "Which way HfO2's phases move with more Y, Sr, Ba, Mg or Ce, against experiment: 5 of 6 go the right way. This met our marks. The wrong one is Mg's.", "Other dopants weren't checked, nor the effects of vacancies or strain.", "VASP's r²SCAN+rVV10 differs by 6% on 23 energies (of 36 meV per formula unit on average).", "In undoped crystals, on 33 energies (of 47 meV per formula unit on average), the differences from the RPA are 6% for r²SCAN+rVV10, 33% for r²SCAN, 13% for PBEsol, 35% for LDA and 50% for HSE06.", "A doped cell's stress-free phases are searched twice, the second time harder. So a lower form may remain.", "Another quasi-random arrangement of the dopants changed 84 energies between phases by 24% on average, and 28 meV per formula unit at most."], "doubts": ["Some of these results are doubtful; see the notes after them."], "energy_over_the_polar_phase_meV_per_formula_unit": {"monoclinic (P2₁/c)": {"r²SCAN+rVV10": -95.5, "PBEsol": -110.9, "LDA": -103.7, "HSE06": -111.9, "methods_agree_on_the_sign": "yes among these, but the polar phase isn't kept in r²SCAN"}, "antipolar orthorhombic (Pbca)": {"r²SCAN+rVV10": -29.0, "PBEsol": -24.4, "LDA": -29.5, "HSE06": -14.0, "methods_agree_on_the_sign": "yes among these, but the polar phase isn't kept in r²SCAN"}, "tetragonal (P4₂/nmc)": {"r²SCAN+rVV10": -3.8, "PBEsol": -11.2, "LDA": 1.3, "HSE06": -17.7, "methods_agree_on_the_sign": "too close to tell among these, but the polar phase isn't kept in r²SCAN"}, "best-oriented polar": {"r²SCAN+rVV10": -26.9, "PBEsol": -24.7, "LDA": -24.9, "HSE06": -22.9, "methods_agree_on_the_sign": "yes among these, but the polar phase isn't kept in r²SCAN"}}, "lowest_of_these": {"r²SCAN+rVV10": "monoclinic", "PBEsol": "monoclinic", "LDA": "monoclinic", "HSE06": "monoclinic"}, "changes": {"from": "HfO2 with Gd on 6.25% of the cation sites and compensating vacancies on 1.56% of the O sites, as a (001) film at 0% biaxial strain", "the monoclinic (P2₁/c) phase's energy over that of the polar phase in the film's named orientation, in meV per formula unit": {"r²SCAN+rVV10": -75.4, "PBEsol": -73.2, "LDA": -77.5, "HSE06": -69.5, "methods_agree_on_the_sign": "yes among these, but the polar phase isn't kept in r²SCAN"}, "the antipolar orthorhombic (Pbca) phase's energy over that of the polar phase in the film's named orientation, in meV per formula unit": {"r²SCAN+rVV10": -13.5, "PBEsol": -12.8, "LDA": -18.2, "HSE06": -2.4, "methods_agree_on_the_sign": "yes among these, but the polar phase isn't kept in r²SCAN"}, "the tetragonal (P4₂/nmc) phase's energy over that of the polar phase in the film's named orientation, in meV per formula unit": {"r²SCAN+rVV10": -43.8, "PBEsol": -47.3, "LDA": -32.7, "HSE06": -53.5, "methods_agree_on_the_sign": "yes among these, but the polar phase isn't kept in r²SCAN", "note": "In the other case the tetragonal cell has lost many of its eighth bonds."}, "the best-oriented polar phase's energy over that of the polar phase in the film's named orientation, in meV per formula unit": {"r²SCAN+rVV10": -26.9, "PBEsol": -24.7, "LDA": -24.9, "HSE06": -22.9, "methods_agree_on_the_sign": "yes among these, but the polar phase isn't kept in r²SCAN"}, "the polar phase's gap, in eV": {"r²SCAN+rVV10": 0.04, "PBEsol": 0.06, "LDA": 0.01, "HSE06": 0.05, "methods_agree_on_the_sign": "too close to tell among these, but the polar phase isn't kept in r²SCAN"}, "the polar phase's last filled and first empty levels, in eV": {"HSE06": [-0.06, -0.01]}}, "phases": {"polar orthorhombic (Pca2₁)": {"search": "PET-MAD relaxed 17 starts, of which 17 kept this phase, and r²SCAN+rVV10 refined 1.", "r²SCAN+rVV10": {"a_b_c_A": [5.408, 5.187, 4.997], "angles_deg": [89.7, 90.3, 90.0], "volume_per_cation_site_A3": 35.05, "by_element": {"Gd": {"coordination": 6.4, "bond_A": 2.318, "bader_charge_e": 2.21}, "Hf": {"coordination": 6.3, "bond_A": 2.138, "bader_charge_e": 2.73}, "O": {"coordination": 3.2, "bond_A": 2.145, "bader_charge_e": -1.37}}, "mean_anion_shifts_from_fluorite_A": {"tetragonal_along_a": 0.389, "polar_along_c": 0.231, "antipolar_along_c": 0.258}, "mean_stress_in_the_plane_GPa": 11.0, "rms_shift_from_the_pure_phase_A": 0.13}, "PBEsol": {"a_b_c_A": [5.404, 5.187, 4.992], "angles_deg": [89.7, 90.3, 90.0]}, "LDA": {"a_b_c_A": [5.355, 5.145, 4.936], "angles_deg": [89.7, 90.1, 90.0]}, "gap_eV": {"r²SCAN+rVV10": 3.84, "PBEsol": 3.46, "LDA": 3.37, "HSE06": 4.96}, "lowest_sites_found": [{"what": "anion vacancy", "bonded_sites": ["Gd", "Hf", "Hf"], "nearest_dopant_A": 2.1}]}, "monoclinic (P2₁/c)": {"search": "PET-MAD relaxed 18 starts, of which 18 kept this phase, and r²SCAN+rVV10 refined 2.", "r²SCAN+rVV10": {"a_b_c_A": [5.408, 5.187, 5.111], "angles_deg": [90.2, 99.5, 90.0], "volume_per_cation_site_A3": 35.36, "by_element": {"Gd": {"coordination": 6.7, "bond_A": 2.3, "bader_charge_e": 2.2}, "Hf": {"coordination": 6.5, "bond_A": 2.128, "bader_charge_e": 2.72}, "O": {"coordination": 3.4, "bond_A": 2.136, "bader_charge_e": -1.36}}, "mean_stress_in_the_plane_GPa": 3.7}, "r²SCAN": {"a_b_c_A": [5.425, 5.201, 5.125], "angles_deg": [90.2, 99.5, 90.0]}, "PBEsol": {"a_b_c_A": [5.404, 5.187, 5.111], "angles_deg": [90.2, 99.8, 90.0]}, "LDA": {"a_b_c_A": [5.355, 5.145, 5.067], "angles_deg": [90.2, 99.8, 90.0]}, "gap_eV": {"r²SCAN+rVV10": 4.32, "r²SCAN": 4.41, "PBEsol": 3.88, "LDA": 3.8, "HSE06": 5.45}, "last_filled_and_first_empty_levels'_shifts_from_the_polar_phase_eV": {"HSE06": [0.08, 0.57]}, "lowest_sites_found": [{"what": "anion vacancy", "bonded_sites": ["Hf", "Hf", "Hf"], "nearest_dopant_A": 3.5}]}, "antipolar orthorhombic (Pbca)": {"search": "PET-MAD relaxed 17 starts, of which 16 kept this phase, and r²SCAN+rVV10 refined 1.", "r²SCAN+rVV10": {"a_b_c_A": [5.408, 5.187, 4.908], "angles_deg": [89.6, 90.1, 90.0], "volume_per_cation_site_A3": 34.42, "by_element": {"Gd": {"coordination": 6.9, "bond_A": 2.342, "bader_charge_e": 2.22}, "Hf": {"coordination": 6.6, "bond_A": 2.147, "bader_charge_e": 2.73}, "O": {"coordination": 3.3, "bond_A": 2.151, "bader_charge_e": -1.37}}, "mean_stress_in_the_plane_GPa": 10.5}, "r²SCAN": {"a_b_c_A": [5.425, 5.201, 4.927], "angles_deg": [89.6, 90.1, 90.0]}, "PBEsol": {"a_b_c_A": [5.404, 5.187, 4.907], "angles_deg": [89.6, 90.1, 90.0]}, "LDA": {"a_b_c_A": [5.355, 5.145, 4.861], "angles_deg": [89.6, 90.1, 90.0]}, "gap_eV": {"r²SCAN+rVV10": 4.37, "r²SCAN": 4.44, "PBEsol": 3.87, "LDA": 3.81, "HSE06": 5.49}, "last_filled_and_first_empty_levels'_shifts_from_the_polar_phase_eV": {"HSE06": [0.02, 0.55]}, "lowest_sites_found": [{"what": "anion vacancy", "bonded_sites": ["Hf", "Hf", "Hf", "Hf"], "nearest_dopant_A": 4.2}]}, "tetragonal (P4₂/nmc)": {"search": "PET-MAD relaxed 25 starts, of which 24 kept this phase, and r²SCAN+rVV10 refined 4.", "r²SCAN+rVV10": {"a_b_c_A": [5.408, 5.187, 5.055], "angles_deg": [91.5, 85.9, 90.0], "volume_per_cation_site_A3": 35.35, "by_element": {"Gd": {"coordination": 7.5, "bond_A": 2.369, "bader_charge_e": 2.23}, "Hf": {"coordination": 6.1, "bond_A": 2.114, "bader_charge_e": 2.72}, "O": {"coordination": 3.1, "bond_A": 2.124, "bader_charge_e": -1.37}}, "mean_stress_in_the_plane_GPa": 5.6, "rms_shift_from_the_pure_phase_A": 0.38, "share_of_Hf_and_Zr_with_eight_bonds_of_those_that_vacancies_allow": 0.08}, "r²SCAN": {"a_b_c_A": [5.425, 5.201, 5.078], "angles_deg": [91.6, 85.8, 90.0]}, "PBEsol": {"a_b_c_A": [5.404, 5.187, 5.058], "angles_deg": [91.5, 85.7, 90.0]}, "LDA": {"a_b_c_A": [5.355, 5.145, 5.005], "angles_deg": [91.4, 85.7, 90.0]}, "gap_eV": {"r²SCAN+rVV10": 4.97, "r²SCAN": 5.08, "PBEsol": 4.48, "LDA": 4.37, "HSE06": 6.13}, "last_filled_and_first_empty_levels'_shifts_from_the_polar_phase_eV": {"HSE06": [-0.07, 1.1]}, "lowest_sites_found": [{"what": "anion vacancy", "bonded_sites": ["Hf", "Hf", "Hf", "Hf"], "nearest_dopant_A": 4.2}]}, "non-polar orthorhombic (Pbcn)": {"search": "PET-MAD relaxed 2 starts, of which 0 kept this phase, and r²SCAN+rVV10 refined 1.", "not_found": "In r²SCAN+rVV10 it relaxed to a structure nearer to the polar phase. It ended 0.12 Å rms from the pure polar phase, with 0 atoms over 0.7 Å from its sites, and 14% of the way to the Pbcn phase. That end lies at -21.1 meV per formula unit from the polar phase."}, "best-oriented polar": {"search": "PET-MAD relaxed 18 starts, of which 18 kept this phase, and r²SCAN+rVV10 refined 1.", "r²SCAN+rVV10": {"a_b_c_A": [5.408, 5.187, 4.952], "angles_deg": [89.6, 90.1, 90.0], "volume_per_cation_site_A3": 34.73, "by_element": {"Gd": {"coordination": 6.3, "bond_A": 2.31, "bader_charge_e": 2.21}, "Hf": {"coordination": 6.4, "bond_A": 2.134, "bader_charge_e": 2.73}, "O": {"coordination": 3.2, "bond_A": 2.141, "bader_charge_e": -1.37}}, "mean_stress_in_the_plane_GPa": 8.2}, "r²SCAN": {"a_b_c_A": [5.425, 5.201, 4.981], "angles_deg": [89.6, 90.1, 90.0]}, "PBEsol": {"a_b_c_A": [5.404, 5.187, 4.95], "angles_deg": [89.6, 90.1, 90.0]}, "LDA": {"a_b_c_A": [5.355, 5.145, 4.899], "angles_deg": [89.6, 90.1, 90.0]}, "gap_eV": {"r²SCAN+rVV10": 3.92, "r²SCAN": 4.08, "PBEsol": 3.53, "LDA": 3.44, "HSE06": 5.04}, "last_filled_and_first_empty_levels'_shifts_from_the_polar_phase_eV": {"HSE06": [-0.03, 0.05]}}}, "r²SCAN+rVV10_structure_of_the_polar_phase": {"cell_A": [[10.817, 0.0, 0.0], [0.0, 10.375, 0.0], [-0.05, 0.046, 9.993]], "fractional_positions": {"Gd": "0.0101 0.0046 0.0007; 0.2360 0.5102 0.2537", "Hf": "0.0137 0.0078 0.5001; 0.9793 0.2485 0.2543; 0.9796 0.2469 0.7530; 0.0133 0.5085 0.0001; 0.0176 0.5057 0.5036; 0.9847 0.7419 0.2493; 0.9837 0.7396 0.7494; 0.2294 0.0060 0.2567; 0.2325 0.0008 0.7442; 0.2605 0.2295 0.9770; 0.2656 0.2402 0.5002; 0.2357 0.5058 0.7537; 0.2670 0.7452 0.0011; 0.2673 0.7444 0.5031; 0.5163 0.0093 0.0009; 0.5195 0.0044 0.5027; 0.5017 0.2375 0.2564; 0.4862 0.2448 0.7493; 0.5145 0.5092 0.9953; 0.5129 0.5119 0.4946; 0.4853 0.7483 0.2500; 0.4845 0.7441 0.7514; 0.7400 0.0063 0.2498; 0.7348 0.0059 0.7526; 0.7635 0.2462 0.0019; 0.7655 0.2437 0.5021; 0.7327 0.5118 0.2502; 0.7319 0.5071 0.7472; 0.7668 0.7398 0.9958; 0.7681 0.7442 0.4998", "O": "0.1558 0.1473 0.1248; 0.1050 0.1390 0.3706; 0.1445 0.1331 0.6162; 0.1187 0.1493 0.8629; 0.0625 0.4033 0.1729; 0.1711 0.3977 0.4374; 0.0665 0.4080 0.6839; 0.1868 0.4086 0.9383; 0.1313 0.6542 0.1186; 0.1080 0.6420 0.3774; 0.1456 0.6364 0.6233; 0.1079 0.6326 0.8689; 0.0721 0.9067 0.1945; 0.1850 0.9104 0.4349; 0.0668 0.9038 0.6766; 0.1877 0.9004 0.9164; 0.3994 0.1468 0.1123; 0.3624 0.1157 0.3656; 0.3979 0.1162 0.6167; 0.3620 0.1011 0.8655; 0.4156 0.3585 0.3978; 0.3166 0.3412 0.6747; 0.4246 0.3480 0.9208; 0.3949 0.6170 0.1212; 0.3680 0.6245 0.3797; 0.3924 0.6086 0.6268; 0.3591 0.6135 0.8738; 0.3223 0.8537 0.1714; 0.4324 0.8509 0.4239; 0.3230 0.8440 0.6736; 0.4368 0.8440 0.9260; 0.6440 0.1402 0.1276; 0.6148 0.1387 0.3795; 0.6452 0.1391 0.6274; 0.6061 0.1416 0.8768; 0.5549 0.4055 0.1681; 0.6720 0.4013 0.4184; 0.5658 0.4037 0.6666; 0.6757 0.4056 0.9205; 0.6405 0.6395 0.1211; 0.6099 0.6413 0.3706; 0.6407 0.6383 0.6191; 0.6109 0.6409 0.8701; 0.5687 0.9130 0.1780; 0.6832 0.9050 0.4243; 0.5696 0.9060 0.6761; 0.6816 0.9091 0.9281; 0.8839 0.1221 0.1321; 0.8580 0.1095 0.3796; 0.8943 0.1124 0.6257; 0.8519 0.1182 0.8714; 0.8112 0.3506 0.1755; 0.9251 0.3467 0.4271; 0.8171 0.3466 0.6741; 0.9303 0.3431 0.9278; 0.8874 0.6106 0.1221; 0.8574 0.6106 0.3718; 0.8911 0.6110 0.6219; 0.8569 0.6005 0.8717; 0.8221 0.8478 0.1691; 0.9315 0.8432 0.4264; 0.8170 0.8445 0.6744; 0.9262 0.8266 0.9194"}}, "notes_on_the_results": {"doubts": ["In r²SCAN, the polar phase relaxed to a structure nearer to the monoclinic phase. It ended 0.10 Å rms from the pure monoclinic phase, with 0 atoms over 0.7 Å from its sites, and 10% of the way to the tetragonal phase.", "The cell that is listed as tetragonal is so only on average. It has distorted with the cell's own period, and only 8% of the Hf and Zr that could have eight bonds keep them. An undistorted tetragonal phase would lie higher."]}, "run_times": ["one phase's search with PET-MAD, and its r²SCAN+rVV10 relaxations in our DFT code, 5 runs (95 atoms): 980 to 1,539 s each on 4 vCPUs (AMD EPYC).", "one phase's search with PET-MAD, and its r²SCAN+rVV10 relaxations in our DFT code, 5 runs (95 atoms): 1,012 to 1,769 s each on 8 vCPUs (AMD EPYC).", "tighter r²SCAN+rVV10 relaxations of the phases in our DFT code, 6 runs (95 atoms): 61 to 98 s each on 8 vCPUs (AMD EPYC, AMD EPYC 9755).", "one phase's r²SCAN+rVV10 relaxations in our DFT code as a clamped film, with starts and steps from PET-MAD, 6 runs (95 atoms): 197 to 1,067 s each on 8 vCPUs (AMD EPYC, AMD EPYC 9755, Intel Xeon).", "r²SCAN+rVV10 single points in our DFT code, with a search for lower electronic states and Bader charges (95 atoms): 2,250 s on 8 vCPUs (AMD EPYC 9755).", "the phases, bands and saddle relaxed again in r²SCAN, in our DFT code, with steps from PET-MAD (95 atoms): 620 s on 8 vCPUs (AMD EPYC 9755).", "tighter r²SCAN relaxations of the phases in our DFT code (95 atoms): 256 s on 8 vCPUs (AMD EPYC 9755).", "r²SCAN single points in our DFT code, with a search for lower electronic states (95 atoms): 534 s on 8 vCPUs (AMD EPYC 9755).", "the phases, bands and saddle relaxed again in PBEsol, in our DFT code, with steps from PET-MAD (95 atoms): 2,053 s on 8 vCPUs (AMD EPYC 9755).", "tighter PBEsol relaxations of the phases in our DFT code (95 atoms): 255 s on 8 vCPUs (AMD EPYC 9755).", "PBEsol single points in our DFT code, with a search for lower electronic states (95 atoms): 636 s on 8 vCPUs (AMD EPYC 9755).", "the phases, bands and saddle relaxed again in LDA, in our DFT code, with steps from PET-MAD (95 atoms): 2,764 s on 8 vCPUs (AMD EPYC 9755).", "tighter LDA relaxations of the phases in our DFT code (95 atoms): 260 s on 8 vCPUs (AMD EPYC 9755).", "LDA single points in our DFT code, with a search for lower electronic states (95 atoms): 601 s on 8 vCPUs (AMD EPYC 9755).", "HSE06 single points in our DFT code, with a search for lower electronic states, 2 runs (95 atoms): 15 to 76 s each on one H100."]}